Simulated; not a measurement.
{"series": "Al(C2H5)2(CH3O)* → Al(C2H5)2* + CH3O*, on the clean faces of conductors", "what_changes": "the face", "about": "These values are gathered from the members' own records, and the series may have further members that aren't given here. A pair of members is compared in the methods that have both. The methods disagree on it if two put it in opposite orders, each by more than any stated margin, and it's otherwise too close to tell if one is within that margin. Signs are counted likewise. A percentage is null where the mean size is within the margin. Agreement between methods doesn't show that they're right.", "quantities": [{"quantity": "the barrier, as the rise from the reactants to the highest of them, the top and the products, in eV", "methods_and_checks": ["Plane-wave PAW DFT. rev-vdW-DF2 made the structures and vibrations, from starts that learned potentials proposed, and r²SCAN+rVV10, optB88-vdW and RPBE are single points on those structures. optB88-vdW is close kin to rev-vdW-DF2, so their agreement shows little, and RPBE has no dispersion, so it binds large fragments too weakly. A star marks what is adsorbed. Each fragment is alone in its cell on a clean face, where a film that grows is crowded and rough. Energies are electronic, with no zero-point energy unless they say so. Against 15 barriers of small molecules on Ru, Rh, Ir and NiAl, derived from measurements (three are those of functionals that match molecular beams, one of them RPBE), the mean absolute error was 0.41 eV (46% of the mean size) in rev-vdW-DF2, 0.50 (55%) in r²SCAN+rVV10, 0.35 (39%) in optB88-vdW and 0.16 (18%) in RPBE. On average rev-vdW-DF2 put the 7 from the gas 0.56 eV (77%) too low, the 5 splittings on the surface 0.29 eV (31%) too low and the 3 recombinations 0.28 eV (22%) too high. In rev-vdW-DF2, 29 differences between them of over 0.2 eV (0.87 on average) were 58% off, and 86% had the right sign. So rev-vdW-DF2 missed our pass mark (0.2 eV and 25%, with differences under 50% off and 85% right in sign). RPBE met it. Trends between faces are barely tested. No measured case had a halogen, a precursor or a large ligand, or was on Mo or a silicide. In all 26 whole reactions that were checked against tabulated enthalpies (of metal halides, carbonyls and RuO₄), all four methods put the way from the gaseous precursor to the film too far uphill, by a mean 1.6 to 1.9 eV a molecule (47% to 57% of the mean size). Their spread doesn't show this error, and how it's shared among the steps is unknown."], "members": [{"member": "Al₃Ta(110)", "rev-vdW-DF2": 0.56, "r²SCAN+rVV10": 0.68, "optB88-vdW": 0.57, "RPBE": 0.44}, {"member": "D0₂₃-ZrAl₃(110)", "rev-vdW-DF2": 0.51, "r²SCAN+rVV10": 0.57, "optB88-vdW": 0.54, "RPBE": 0.53}], "agreement": {"margin": 0.05, "all methods but RPBE": {"on_each_member's_sign": {"agree": 2, "disagree": 0}, "on_each_pair's_order": {"agree": 0, "disagree": 0, "too_close_to_tell": 1}}, "all methods": {"on_each_member's_sign": {"agree": 2, "disagree": 0}, "on_each_pair's_order": {"agree": 0, "disagree": 1}}, "r²SCAN+rVV10 against rev-vdW-DF2": {"on_each_member's_sign": {"agree": 2, "disagree": 0}, "on_each_pair's_order": {"agree": 0, "disagree": 0, "too_close_to_tell": 1}, "mean_difference": 0.09, "mean_absolute_difference_as_percent_of_the_mean_size": 16.8, "mean_absolute_difference_in_changes_between_members_as_percent_of_their_mean_size": 120.0}, "optB88-vdW against rev-vdW-DF2": {"on_each_member's_sign": {"agree": 2, "disagree": 0}, "on_each_pair's_order": {"agree": 0, "disagree": 0, "too_close_to_tell": 1}, "mean_difference": 0.02, "mean_absolute_difference_as_percent_of_the_mean_size": 3.7, "mean_absolute_difference_in_changes_between_members_as_percent_of_their_mean_size": 40.0}, "RPBE against rev-vdW-DF2": {"on_each_member's_sign": {"agree": 2, "disagree": 0}, "on_each_pair's_order": {"agree": 0, "disagree": 0, "too_close_to_tell": 1}, "mean_difference": -0.05, "mean_absolute_difference_as_percent_of_the_mean_size": 13.1, "mean_absolute_difference_in_changes_between_members_as_percent_of_their_mean_size": 280.0}}}]}